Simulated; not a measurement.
{"formula": "Ta4AlC3", "space_group": "P6_3/mmc", "property": "the elastic constants, and the bulk, shear and Young's moduli", "method": {"name": "small strains, starting from the crystal as relaxed in BLYP", "program": "our DFT code", "run_in": "BLYP", "as_run": ["Our DFT code strained the relaxed crystal, in BLYP."], "in_general": "The cell is strained slightly along each independent direction, its atoms are relaxed, and the elastic constants are read from the stresses, in the ground state's own method and magnetic order. The moduli are Hill's means for a dense polycrystal at 0 K. They say how a perfect crystal gives at first, and nothing of when it yields or breaks. Our DFT code, VASP or ABINIT gives the forces and stresses, and our own scripts fit the constants to them. Outside our DFT code they also relax the atoms, and they correct VASP's stress for its cutoff.", "caveats": ["Two forms have this group. This is α, of the Ti₄AlN₃ type, and β is calculated apart."]}, "notes": ["Our DFT code strained the relaxed crystal, in BLYP."], "caution": "Some of these results are doubtful; see the notes after them.", "values": {"bulk_modulus_in_GPa": 216, "shear_modulus_in_GPa": 136, "Young's_modulus_in_GPa": 338}, "structure": {"cell": {"a": 3.178, "c": 24.38}, "sites": [["Ta", "4e", 0, 0, 0.1578], ["Ta", "4f", "1/3", "2/3", 0.0555], ["Al", "2c", "1/3", "2/3", 0.25], ["C", "2a", 0, 0, 0], ["C", "4f", "1/3", "2/3", 0.6084]], "relaxed_in": "BLYP", "starting_structure": "a measured one from the Crystallography Open Database"}, "notes_on_the_results": {"notes": ["Elastic constants in GPa (atoms relaxed under strains of about 2%, x along a and y in the plane of a and b): C₁₁ = 403, C₁₂ = 136, C₁₃ = 132, C₃₃ = 342, C₄₄ = 151.", "A polycrystal, by Hill's mean: bulk modulus 216 GPa, shear modulus 136 GPa, Young's modulus 338 GPa, Poisson's ratio 0.24.", "A strain moves atoms by up to 0.06 Å, so a constant may depend on the strain's size."]}, "run_times": {"this_calculation": ["Our DFT code, BLYP relaxation in a fixed cell for the elastic constants, 5 runs (16 atoms, 1,323 k-points): from 30 s (6 steps) to 2.8 min (7 steps) on 16 vCPUs, summing to 5.5 min.", "Our DFT code, BLYP single point for the elastic constants (16 atoms, 1,323 k-points): 5 s on 16 vCPUs (AMD EPYC).", "Together these used 89 vCPU-minutes."]}}